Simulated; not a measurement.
{"material": "amorphous SiO₂/largely crystalline HfO₂ with an oxide layer of 75% Ga and 25% Ti", "family": "dipole layers between amorphous silica and largely crystalline hafnia", "design": {"dopant": "Ga", "codopant": "Ti", "share": 25}, "added_cations_1e14_per_cm2": {"Ga": 5.44, "Ti": 1.81}, "method": "Learned potentials made this structure. NEP89 quenched the two films, and PET-MAD relaxed them, and then, with every mass set to 25 u, melted the middle of the stack at 5000 K, held it at 3200 K for 4.5 ps, cooled it to 1400 K in 9 ps and then to 100 K, and relaxed it. r²SCAN at 500 eV (PAW, Γ point, dipole correction) then relaxed it for up to 12 steps, towards 0.12 eV/Å. Atoms tagged 0 stayed where the potentials put them, and those tagged 2 moved as one body. The undoped stacks' and crystalline oxides' values were calculated beforehand in the DFT code, with the same PAW files. A threshold shift is the vacuum step of a blank, which is the same stack with a layer of HfO₂, less this stack's.", "check_against_measurements": "This method missed its check: for six elements, differences between mean shifts were 0.32 V off, where 0.25 was allowed and predicting no change gives 0.44. That supports a large change's direction, and not its size. The other quantities are unchecked. No measured shift was compared for Ga. Measured with Ti alone, in other stacks: about +0.25 V for 1 nm of its oxide (Maeng et al., Applied Physics Letters 96, 082905, 2010).", "limits": "There is no silicon channel, gate metal or fixed charge, and the layer was put at the interface by hand. The potentials have no explicit long-range electrostatics. PET-MAD's energies favour large dipoles more than r²SCAN's do, so it probably exaggerates differences between layers. The slab's free faces can set its gap. The melt's height is fixed by an assumed volume for each oxide, which the added thickness mostly repeats.", "note": "This is one small glass. Its step scatters from glass to glass by 0.6 to 1.2 V, depending on the layer, so only the mean of many is a prediction. A state's shares are as the DFT code divides it among the atoms, and another division would give other shares.", "zero_of_the_shifts": "The blank only adds HfO₂ to HfO₂, which should shift nothing, yet its vacuum step lies 0.26 ± 0.05 V from that of the stack with no layer, for an unknown cause. So the zero of these shifts is unsure by about that much, and those from the blank were mostly more negative than the measured ones.", "threshold_shift_of_all_cells_V": {"mean": 0.077, "standard_error": 0.066, "cells": 128, "mean_from_the_stack_with_no_layer": 0.342}, "r2SCAN": {"vacuum_step_hafnia_less_silica_eV": -0.501, "slab_gap_eV": 3.262, "highest_filled_state_shares": {"Si": 0.0, "O": 0.95, "Hf": 0.04, "Ga": 0.0, "Ti": 0.0}, "lowest_empty_state_shares": {"Si": 0.0, "O": 0.22, "Hf": 0.06, "Ga": 0.02, "Ti": 0.7}, "threshold_shift_V": -0.766, "largest_force_left_eV_per_angstrom": 0.117, "dopants": {"Ga": {"effective_coordination_number": 4.09, "oxygen_bond_angstrom": 1.88, "share_of_its_oxygens_on_Si": 0.32, "share_of_its_oxygens_on_Hf": 0.68}, "Ti": {"effective_coordination_number": 4.27, "oxygen_bond_angstrom": 1.86, "share_of_its_oxygens_on_Si": 0.0, "share_of_its_oxygens_on_Hf": 1.0}}, "Si_O_Si_bridges": 43, "oxygens_on_one_Si": 10, "O_O_bonds": 0}, "structure_from_the_learned_potentials": {"cell_angstrom": [10.5, 10.5, 29.0], "elements": "Si O Si O O O O O O Si O O Si O O O Si O O O Si O O O Si O O O O O Si O Si Si Si Si Si Si O O O O O Si Si O O O Si O O Si O Si Si O O Si O Si O O O O Si O O O O O Si O O O O Hf O O O O Hf O O Hf O Hf Hf O O O O O Hf O Hf O Hf O Hf Hf Hf O Hf O Hf O Hf O Hf O O Hf O O Hf O Hf O O O O O O Hf Hf Hf Hf O O O O Hf O O O O O O O O O Hf O O Ga O Ga O Ti O O O O O O Ga O Ga Ti O O O O Ga Ga", "tags": "110101100111101110000000111110101111000111001001001010011001101110010001122221121222121211112112111212122211222112112211121112211222222211112212111111111111111111111", "positions_angstrom": [[10.45, 5.806, 13.964], [8.83, 5.762, 14.234], [9.562, 9.841, 6.66], [0.709, 6.378, 15.27], [8.583, 8.67, 6.052], [10.251, 9.195, 12.041], [0.748, 4.366, 13.542], [3.155, 3.699, 8.216], [9.185, 4.072, 5.956], [3.942, 8.582, 12.339], [3.117, 0.822, 9.966], [1.209, 0.92, 11.794], [7.351, 7.544, 9.841], [2.905, 9.26, 7.948], [3.487, 8.901, 10.78], [5.598, 3.661, 9.775], [2.741, 9.753, 9.561], [1.441, 1.63, 7.651], [7.373, 2.01, 6.135], [2.531, 6.176, 7.665], [7.741, 3.559, 6.586], [5.068, 5.57, 7.945], [2.299, 7.861, 5.725], [6.284, 1.317, 8.406], [2.286, 1.87, 10.949], [1.4, 2.83, 9.962], [8.854, 7.409, 10.511], [5.38, 9.282, 12.738], [7.489, 0.267, 12.232], [8.574, 0.166, 7.677], [6.838, 9.318, 12.094], [7.752, 3.458, 8.242], [3.097, 9.208, 15.17], [6.742, 2.669, 9.236], [5.382, 5.087, 10.536], [8.427, 1.317, 11.428], [7.122, 0.737, 7.15], [2.515, 6.272, 6.048], [0.587, 4.054, 7.671], [3.06, 2.798, 11.994], [6.174, 6.474, 14.174], [3.851, 5.53, 10.076], [2.121, 0.061, 5.747], [1.067, 1.28, 6.082], [9.412, 7.82, 11.986], [4.037, 5.784, 5.571], [10.129, 0.573, 5.748], [1.14, 9.621, 9.842], [3.575, 5.255, 8.5], [0.416, 9.106, 7.172], [9.247, 2.132, 12.536], [7.108, 8.424, 6.751], [10.406, 6.724, 12.603], [5.492, 5.781, 6.385], [1.964, 9.177, 6.622], [6.684, 8.83, 10.577], [4.054, 8.132, 15.892], [1.657, 3.068, 8.387], [7.347, 8.009, 8.311], [4.946, 5.836, 13.352], [6.521, 6.197, 10.141], [6.373, 9.893, 6.592], [1.62, 9.248, 15.811], [4.097, 6.998, 12.553], [0.28, 10.308, 11.009], [0.985, 2.749, 5.373], [1.237, 5.369, 5.5], [7.531, 2.294, 10.572], [6.233, 7.219, 6.119], [6.572, 4.59, 6.059], [0.334, 4.105, 6.07], [7.118, 9.721, 15.23], [0.899, 2.787, 17.113], [2.297, 8.124, 21.806], [0.534, 3.19, 23.622], [4.046, 7.01, 22.093], [5.792, 5.604, 21.608], [6.025, 6.658, 18.483], [3.867, 1.396, 19.915], [7.55, 0.384, 23.558], [5.712, 0.066, 19.362], [4.042, 3.194, 23.62], [0.541, 0.381, 23.564], [4.04, 1.759, 22.095], [6.038, 1.071, 17.651], [0.546, 7.007, 22.1], [2.181, 5.87, 19.404], [7.538, 3.193, 23.618], [3.967, 5.606, 17.587], [7.625, 4.239, 19.865], [0.802, 1.576, 19.928], [9.424, 8.385, 15.089], [9.289, 4.343, 23.195], [7.578, 9.531, 19.548], [5.348, 5.133, 19.578], [2.285, 0.347, 21.61], [9.359, 0.032, 19.44], [3.987, 9.304, 19.216], [10.436, 2.418, 14.016], [2.288, 4.342, 23.195], [2.267, 10.323, 19.576], [5.79, 2.875, 21.8], [0.413, 7.788, 16.652], [4.039, 5.634, 23.561], [0.536, 1.757, 22.093], [4.053, 8.442, 23.622], [9.442, 5.446, 19.473], [0.481, 6.692, 20.082], [5.791, 4.344, 23.189], [7.546, 8.443, 23.619], [5.797, 8.127, 21.798], [7.713, 7.852, 18.239], [0.833, 4.342, 19.144], [9.289, 5.603, 21.614], [4.279, 7.639, 17.858], [9.832, 1.064, 15.458], [9.299, 9.595, 23.191], [9.3, 8.125, 21.806], [5.781, 3.653, 18.263], [3.475, 4.175, 19.644], [0.487, 9.462, 19.544], [0.551, 8.44, 23.627], [5.92, 9.011, 17.672], [7.808, 4.945, 15.796], [2.213, 2.75, 18.867], [7.542, 1.759, 22.089], [5.799, 9.592, 23.19], [8.019, 6.877, 19.95], [9.256, 9.347, 17.52], [5.794, 0.35, 21.608], [7.537, 5.636, 23.567], [7.546, 7.01, 22.094], [4.043, 0.384, 23.563], [2.287, 2.871, 21.81], [9.295, 0.35, 21.603], [2.283, 5.599, 21.612], [2.061, 7.366, 17.926], [8.91, 1.556, 18.125], [3.978, 6.747, 19.974], [9.463, 0.549, 10.444], [0.54, 5.632, 23.572], [2.298, 9.592, 23.195], [7.272, 1.557, 19.999], [9.288, 2.877, 21.801], [2.682, 1.507, 16.166], [2.255, 0.784, 17.833], [5.732, 10.313, 16.318], [1.972, 2.214, 14.552], [9.732, 2.57, 16.852], [6.146, 4.002, 15.633], [2.979, 9.143, 13.531], [5.47, 4.876, 12.127], [9.281, 3.487, 15.211], [8.614, 4.056, 17.552], [3.946, 0.148, 15.577], [2.666, 3.697, 13.539], [7.466, 6.857, 16.364], [7.625, 7.679, 14.69], [7.375, 2.883, 18.712], [7.936, 8.213, 12.788], [3.422, 2.935, 17.02], [9.563, 6.699, 17.855], [3.853, 4.9, 14.186], [4.704, 4.166, 16.709], [8.91, 10.002, 15.786]]}, "structure_after_r2SCAN": {"cell_angstrom": [10.5, 10.5, 29.0], "elements": "Si O Si O O O O O O Si O O Si O O O Si O O O Si O O O Si O O O O O Si O Si Si Si Si Si Si O O O O O Si Si O O O Si O O Si O Si Si O O Si O Si O O O O Si O O O O O Si O O O O Hf O O O O Hf O O Hf O Hf Hf O O O O O Hf O Hf O Hf O Hf Hf Hf O Hf O Hf O Hf O Hf O O Hf O O Hf O Hf O O O O O O Hf Hf Hf Hf O O O O Hf O O O O O O O O O Hf O O Ga O Ga O Ti O O O O O O Ga O Ga Ti O O O O Ga Ga", "tags": "110101100111101110000000111110101111000111001001001010011001101110010001122221121222121211112112111212122211222112112211121112211222222211112212111111111111111111111", "positions_angstrom": [[10.226, 5.6, 13.912], [8.604, 5.512, 14.131], [9.562, 9.841, 6.66], [0.456, 6.141, 15.243], [8.583, 8.67, 6.052], [10.187, 9.08, 12.069], [0.552, 4.171, 13.502], [3.155, 3.699, 8.216], [9.185, 4.072, 5.956], [3.762, 8.408, 12.29], [3.028, 0.73, 9.987], [1.058, 0.844, 11.73], [7.286, 7.499, 9.828], [2.905, 9.26, 7.948], [3.378, 8.76, 10.727], [5.569, 3.63, 9.74], [2.656, 9.676, 9.562], [1.441, 1.63, 7.651], [7.373, 2.01, 6.135], [2.531, 6.176, 7.665], [7.741, 3.559, 6.586], [5.068, 5.57, 7.945], [2.299, 7.861, 5.725], [6.284, 1.317, 8.406], [2.178, 1.781, 10.938], [1.362, 2.795, 9.944], [8.788, 7.401, 10.478], [5.197, 9.092, 12.713], [7.252, 0.168, 12.166], [8.574, 0.166, 7.677], [6.653, 9.193, 12.066], [7.752, 3.458, 8.242], [2.812, 8.937, 15.064], [6.737, 2.661, 9.23], [5.345, 5.031, 10.534], [8.281, 1.161, 11.402], [7.122, 0.737, 7.15], [2.515, 6.272, 6.048], [0.587, 4.054, 7.671], [2.952, 2.678, 11.999], [5.955, 6.36, 14.095], [3.832, 5.512, 10.068], [2.121, 0.061, 5.747], [1.067, 1.28, 6.082], [9.294, 7.734, 11.992], [4.037, 5.784, 5.571], [10.129, 0.573, 5.748], [1.049, 9.532, 9.821], [3.575, 5.255, 8.5], [0.416, 9.106, 7.172], [9.127, 1.899, 12.53], [7.108, 8.424, 6.751], [10.224, 6.572, 12.587], [5.492, 5.781, 6.385], [1.964, 9.177, 6.622], [6.517, 8.734, 10.537], [3.725, 7.808, 15.751], [1.657, 3.068, 8.387], [7.347, 8.009, 8.311], [4.735, 5.683, 13.313], [6.501, 6.124, 10.145], [6.373, 9.893, 6.592], [1.338, 9.007, 15.701], [3.878, 6.823, 12.498], [0.159, 10.184, 10.992], [0.985, 2.749, 5.373], [1.237, 5.369, 5.5], [7.508, 2.254, 10.561], [6.233, 7.219, 6.119], [6.572, 4.59, 6.059], [0.334, 4.105, 6.07], [6.883, 9.473, 15.119], [0.653, 2.507, 16.958], [1.975, 7.75, 21.663], [0.212, 2.817, 23.478], [3.724, 6.637, 21.95], [5.469, 5.23, 21.464], [5.709, 6.349, 18.323], [3.543, 1.059, 19.778], [7.228, 0.01, 23.415], [5.41, -0.262, 19.23], [3.72, 2.821, 23.477], [0.218, 0.008, 23.421], [3.718, 1.386, 21.952], [5.767, 0.771, 17.537], [0.224, 6.634, 21.957], [1.886, 5.529, 19.272], [7.216, 2.82, 23.474], [3.628, 5.293, 17.461], [7.297, 3.877, 19.771], [0.49, 1.211, 19.774], [9.187, 8.142, 14.985], [8.966, 3.97, 23.051], [7.278, 9.206, 19.414], [5.062, 4.812, 19.43], [1.962, -0.027, 21.466], [9.068, -0.276, 19.303], [3.693, 8.977, 19.09], [10.281, 2.205, 14.008], [1.966, 3.969, 23.052], [1.955, 9.969, 19.432], [5.468, 2.501, 21.656], [0.136, 7.553, 16.614], [3.716, 5.261, 23.418], [0.214, 1.383, 21.949], [3.73, 8.069, 23.478], [9.139, 5.114, 19.334], [0.172, 6.337, 19.939], [5.469, 3.971, 23.046], [7.223, 8.07, 23.476], [5.474, 7.753, 21.655], [7.406, 7.538, 18.133], [0.544, 3.997, 19.006], [8.967, 5.23, 21.471], [3.967, 7.328, 17.716], [9.588, 0.824, 15.375], [8.977, 9.222, 23.047], [8.977, 7.751, 21.663], [5.507, 3.373, 18.094], [3.199, 3.84, 19.516], [0.174, 9.112, 19.364], [0.228, 8.066, 23.484], [5.615, 8.706, 17.522], [7.583, 4.702, 15.697], [1.949, 2.416, 18.749], [7.219, 1.386, 21.945], [5.477, 9.219, 23.047], [7.68, 6.502, 19.808], [8.963, 9.078, 17.397], [5.471, -0.023, 21.464], [7.215, 5.262, 23.424], [7.224, 6.636, 21.951], [3.72, 0.01, 23.42], [1.965, 2.498, 21.666], [8.972, -0.024, 21.46], [1.96, 5.225, 21.468], [1.774, 7.101, 17.839], [8.619, 1.278, 18.016], [3.675, 6.406, 19.837], [9.293, 0.338, 10.43], [0.218, 5.258, 23.428], [1.975, 9.219, 23.052], [6.948, 1.211, 19.86], [8.966, 2.504, 21.658], [2.458, 1.205, 16.062], [1.967, 0.468, 17.698], [5.48, 10.025, 16.199], [1.806, 1.99, 14.464], [9.468, 2.326, 16.78], [5.909, 3.794, 15.501], [2.731, 8.953, 13.421], [5.352, 4.757, 12.108], [9.058, 3.254, 15.15], [8.333, 3.802, 17.476], [3.697, -0.152, 15.477], [2.454, 3.539, 13.522], [7.235, 6.606, 16.261], [7.396, 7.48, 14.618], [7.07, 2.557, 18.588], [7.785, 8.111, 12.723], [3.2, 2.618, 16.918], [9.281, 6.422, 17.751], [3.658, 4.736, 14.144], [4.432, 3.9, 16.557], [8.674, 9.763, 15.675]]}, "run_times": ["melt and quench of 2 cells with the learned potential PET-MAD, 64 runs (165 atoms): 2,139 to 5,651 s each on 4 vCPUs (AMD EPYC, Intel Xeon).", "r²SCAN relaxation, 128 runs (165 atoms): 107 to 778 s each on 16 vCPUs (AMD EPYC, Intel Xeon).", "HSE06 single point, 4 runs (165 atoms): 545 to 797 s each on 16 vCPUs (AMD EPYC)."]}